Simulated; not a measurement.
{"formula": "Zr4IrC2", "space_group": "Cmcm", "property": "plasma frequency and Fermi velocity", "method": {"name": "r²SCAN", "program": "The DFT code and BoltzTraP2 26.3.1", "known_error": "In our tests on 28 metals, its plasma frequencies missed the measured ones by 13% in the median and were mostly too high, most of all in the magnets Fe and FeSn, at 1.7 and 2.6 times the measured."}, "notes": ["BoltzTraP2 interpolated the bands from 176 irreducible k-points. The sums over the Fermi surface are at 300 K, without spin–orbit coupling. The plasma frequency is Drude's, unscreened. All electrons are taken to have one mean free path λ, which isn't calculated. Correlations that make electrons heavier are left out."], "values": {"plasma_frequency_eV": 2.77, "rms_fermi_velocity_1e5_m_per_s": 3.8, "resistivity_times_mean_free_path_1e-16_ohm_m2": 26.8, "lowest_plasma_frequency_eV": 1.8, "highest_plasma_frequency_eV": 4.07, "resistivity_times_mean_free_path_along_best_axis_1e-16_ohm_m2": 14.1, "resistivity_times_mean_free_path_along_worst_axis_1e-16_ohm_m2": 51.4}, "structure": {"cell": {"a": 3.375, "b": 11.258, "c": 12.02}, "sites": [["Zr", "4a", 0, 0, 0], ["Zr", "4c", 0, 0.4316, 0.25], ["Zr", "8f", 0, 0.2697, 0.6081], ["Ir", "4c", 0, 0.1101, 0.25], ["C", "8f", 0, 0.3656, 0.0596]], "relaxed_in": "r²SCAN", "starting_structure": "a calculated one from the Alexandria database"}, "ground_state": {"method": "r²SCAN", "program": "dft", "energy_above_hull_meV_per_atom": 50, "magnetic_order": "none"}, "notes_on_the_results": {"notes": ["The plasma frequency is 4.07 eV along a, 1.80 along c and 1.80 along b, with a root mean square of 2.77. On their own k-mesh, these sums have 0.33 states per eV and atom at the Fermi level.", "The resistivity times λ is 14.1 × 10⁻¹⁶ Ω m² along a, 46.3 along c and 51.4 along b, with a harmonic mean of 26.8."]}, "run_times": {"this_property": ["r²SCAN single point with band energies, 3 runs (14 atoms, 192 k-points): from 11 s (bands at 68 k-points) to 24 s (bands at 320 k-points) on 16 vCPUs (AMD EPYC), summing to 51 s.", "BoltzTraP2, band interpolation and Boltzmann transport, 2 runs (14 atoms, 7 bands): 4 s (68 irreducible k-points) and 4 s (176 irreducible k-points) on 4 vCPUs (AMD EPYC).", "Together these used 14 vCPU-minutes."]}}